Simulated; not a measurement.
{"formula": "W3MoTe4Se4", "space_group": "P-6m2", "property": "refractive index and optical absorption", "method": {"name": "r²SCAN+rVV10 by independent particles, moved to HSE06's gap, without excitons, local fields, phonons or spin–orbit coupling", "program": "dft", "known_error": "In our test on PbTe, whose gap spin–orbit coupling nearly closes, this method falsely made it a solar cell of 28% efficiency."}, "notes": ["Local fields would lower the index and the absorption most for light polarised perpendicular to its layers. In our tests on four layered semiconductors, that index less the one within the layers was 0.2 to 0.6 too high, so a large birefringence may be half the real one, and a small one many times too small or of the wrong sign. If p, d or f levels of W and Te form a band edge, spin–orbit coupling mixes them, which can brighten a weak or forbidden transition, though not one that parity forbids, and can shrink the spread between polarisations.", "The remaining notes are on the crystal's structure and ground state.", "The ground state's two gaps alone don't show whether spin–orbit coupling has inverted the bands.", "With spin–orbit coupling a gap in r²SCAN+rVV10 is usually too narrow, unless the bands are inverted, so it needn't be nearer the real one than the gap without."], "caution": "Some of these results are doubtful; see the notes after them.", "structure": {"cell": {"a": 3.416, "c": 27.348}, "sites": [["W", "1a", 0, 0, 0], ["W", "2h", "1/3", "2/3", 0.2505], ["Mo", "1b", 0, 0, 0.5], ["Te", "2g", 0, 0, 0.1829], ["Te", "2g", 0, 0, 0.3181], ["Se", "2h", "1/3", "2/3", 0.0595], ["Se", "2h", "1/3", "2/3", 0.4407]], "relaxed_in": "r²SCAN+rVV10", "starting_structure": "a calculated one from the Alexandria database"}, "values": {"refractive_index_at_long_wavelengths": 3.76, "electronic_permittivity": 14.1, "refractive_index_at_589_nm": 4.35, "refractive_index_at_589_nm_by_polarisation": {"across c": 4.66, "along c": 3.69}, "birefringence_at_long_wavelengths": 0.767, "birefringence_at_589_nm": 0.976, "abbe_number": null, "onset_of_direct_absorption_at_1_per_μm_eV": 1.49, "onset_above_band_gap_eV": 0.86, "onset_of_direct_absorption_at_10_per_μm_eV": 1.61, "direct_absorption_at_589_nm_per_μm": 20, "efficiency_of_an_ideal_solar_cell_0.5_μm_thick_by_direct_absorption_percent": 10.5}, "ground_state": {"method": "r²SCAN+rVV10", "program": "dft", "energy_above_hull_meV_per_atom": 60, "magnetic_order": "none"}, "notes_on_the_results": {"notes": ["Spin–orbit coupling takes much of HSE06's gap, so this spectrum, which lacks it, may be far from the real one.", "Every transition is moved up by 0.23 eV, which makes the least direct gap 0.64 eV, as in HSE06. That is also its band gap.", "The transition across r²SCAN+rVV10's least direct gap, at K, is weak: its Kane energy 2|p|²/m is 0.01 eV, as a mean over polarisations (0.02 across c and 0.00 along c). The first transition at that point whose mean Kane energy is 1 eV or more lies 0.90 eV higher.", "Direct absorption that is under 1 per μm, but can still matter in a thick piece, begins at the least direct gap of 0.64 eV.", "Some polarisation reaches 1 per μm at 1.49 eV, and at 1.83 eV all of them do, a spread of 0.34 eV. By axis, it is first reached at 1.49 eV across c and 1.83 eV along c.", "Up to 8 eV, the mean ε₂, smoothed by 0.1 eV, has peaks of 18 at 2.8 eV and 17 at 4.7 eV.", "Light of 589 nm lies above the direct gap, so the index there is the real part of a complex one, which we haven't tested and which can change fast with the wavelength. The mean index doesn't rise from 656 nm to 486, where it is 4.75 and 4.52, so it has no Abbe number.", "Sunlight (AM1.5G) offers 61.2 mA/cm² above the band gap of 0.64 eV, of which a film 500 nm thick on a mirror, with no reflection at its front, absorbs 32.7. With only the radiative loss of a perfect absorber with that gap, a film's efficiency would be 10.5%.", "Spin–orbit coupling, which is left out, narrows the least direct gap by 0.33 eV, and may move the onsets by as much. A solar cell's efficiency could be far from this one.", "Spin–orbit coupling may invert these bands, which would make this spectrum's edge false.", "The onsets share the error of HSE06's gap. In our tests on 27 semiconductors to which it gave under 1 eV, HSE06 missed the measured gap by 0.2 eV on average.", "The remaining notes are on the crystal's structure and ground state.", "The crystal's relaxation began in space group P3m1 with 12 atoms in the primitive cell, and ended within 0.03 Å of the higher symmetry of space group P-6m2.", "In r²SCAN+rVV10, a gap as narrow as this crystal's is often half the real one, or less."]}, "run_times": {"this_property": ["HSE06 single point with band energies (12 atoms, 64 k-points, bands at 5 k-points): 50 s on 16 vCPUs (AMD EPYC).", "HSE06 single point (12 atoms, 64 k-points): 31 s on 16 vCPUs (AMD EPYC).", "r²SCAN+rVV10 single point with independent-particle optics (12 atoms, 200 k-points, 164 bands, k·p interpolation between the k-points): 2.5 min on 4 vCPUs (AMD EPYC).", "r²SCAN+rVV10 single point with independent-particle optics (12 atoms, 200 k-points, 1 k-point for the optics, 36 empty bands): 83 s on 4 vCPUs (AMD EPYC).", "Together these used 37 vCPU-minutes."]}}